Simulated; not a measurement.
{"formula": "Ti4AuSnC2", "space_group": "P-6m2", "property": "Mössbauer parameters", "of": {"nucleus": "197Au"}, "method": {"name": "r²SCAN", "program": "dft", "known_error": "Those of linear gold(I) were 11 to 38% too small, and those of square-planar gold(III) up to 1.9 mm/s off, most of all where the measured one is near zero."}, "notes": ["Spin–orbit coupling is left out, which can move the gradients at and beside Au and Sn. In our tests it moved some heavy elements' by next to nothing, and Bi's in Bi₂Se₃ by over half.", "The line was fitted to shifts from −1.47 to +2.45 mm/s, so one outside that range may be further off."], "values": {"sites": {"Au": {"isomer_shift_mm_per_s": null, "quadrupole_splitting_mm_per_s": -4.08, "Vzz_1e21_V_per_m2": -38.5, "asymmetry": 0, "Vzz_axis": "along c"}}}, "structure": {"cell": {"a": 3.115, "c": 13.671}, "sites": [["Ti", "2g", 0, 0, 0.3289], ["Ti", "2h", "1/3", "2/3", 0.1624], ["Au", "1a", 0, 0, 0], ["Sn", "1d", "1/3", "2/3", 0.5], ["C", "2i", "2/3", "1/3", 0.246]], "relaxed_in": "r²SCAN", "starting_structure": "a calculated one from the Open Quantum Materials Database"}, "ground_state": {"method": "r²SCAN", "program": "dft", "energy_above_hull_meV_per_atom": 26, "magnetic_order": "none"}, "notes_on_the_results": {"notes": ["The parameters are for atoms at rest. Velocities are for the γ ray of 77.3 keV. The splitting has the sign of eQVzz, for the ground level's tabulated quadrupole moment Q of +547 mb (Stone, IAEA, INDC(NDS)-0833, 2021).", "At Au the isomer shift comes out as +4.50 mm/s.", "By Löwdin's projections in the DFT code, Au's d orbitals hold 9.62 electrons, and dxy + dx²−y² − (dxz + dyz)/2 − dz² is +0.06, with z along the axis of Vzz. These counts move charge from anions to cations, so they compare only between sites with like neighbours, and to about 0.03 electron. A positive imbalance makes Vzz more positive, but uneven p orbitals, which aren't counted, often outweigh it.", "The isomer shift is against a source in Pt, from the density at the nucleus by a straight line that is fitted to the measured shifts of 12 sites. It misses those by nearly a fifth of their range, so the shift isn't given as a value."]}, "run_times": {"this_property": ["r²SCAN single point with electric field gradients (8 atoms, 4,056 k-points): 2.8 min on 4 vCPUs (Intel Xeon).", "r²SCAN single point with electric field gradients on a coarser k-mesh as a check (8 atoms, 2,000 k-points): 25 s on 4 vCPUs (Intel Xeon).", "r²SCAN single point (8 atoms, 1,024 k-points): 27 s on 4 vCPUs (AMD EPYC).", "Together these used 15 vCPU-minutes."]}}